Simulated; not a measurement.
{"formula": "SrWO4", "space_group": "I4_1/a", "property": "the gap's shift by zero-point motion and by warming, and its slope", "method": {"name": "the gap with temperature, starting from the crystal as relaxed in r²SCAN", "program": "VASP 6.6.1; our DFT code; the learned potential PET-OMAD; the learned potential PET-MAD", "settings": {"functional": "r2SCAN"}, "run_in": "r²SCAN", "by_quantity": ["band gap: r²SCAN's gap plus its shift to 300 K, by r²SCAN's harmonic phonons, and in part a learned potential's expansion of a structure that it relaxed and DFT didn't", "slope of the gap with temperature, zero-point shift of the gap: r²SCAN's harmonic phonons, and in part a learned potential's expansion of a structure that it relaxed and DFT didn't"], "in_general": "Second-order perturbation theory (Allen, Heine and Cardona, non-adiabatic) shifts the ground state's band edges by PBEsol's or r²SCAN's harmonic phonons, corrected for long polar waves. Thermal expansion comes from a learned potential, which relaxes the crystal itself, and its effect from the ground state's method. Anharmonicity, spin–orbit coupling and excitons are omitted. PBE's zero-point shifts mostly lie within 25% of measured ones (Miglio and others, 2020), and slopes are usually too gentle. A run that names no functional takes r²SCAN where the tool allows that for the crystal, and otherwise PBEsol. In our tests on 15 crystals, r²SCAN's zero-point shifts were 40% over measured ones at the median. PBEsol's shifts are ABINIT's or Quantum ESPRESSO 7.5's, with our own pseudopotentials. r²SCAN's are VASP's, from displaced supercells. Our scripts join the sums and work out α, the expansion, supercells' force constants and, outside ABINIT, the longest waves."}, "caution": "Some of these results are doubtful; see the notes after them.", "structure": {"origin_choice": 2, "cell": {"a": 5.431, "c": 11.93}, "sites": [["Sr", "4a", 0, 0.25, 0.125], ["W", "4b", 0, 0.25, 0.625], ["O", "16f", 0.1411, 0.015, 0.7076]], "relaxed_in": "r²SCAN", "starting_structure": "a calculated one from the Materials Project"}, "values": {"zero-point_shift_of_the_gap_with_r²SCAN's_phonons_in_meV": -678, "shift_of_the_gap_at_300_K_from_the_static_crystal's_with_r²SCAN's_phonons_in_meV": -896, "change_of_the_gap_with_temperature_near_300_K_with_r²SCAN's_phonons_in_meV/K": -1.247, "change_of_the_gap_with_temperature_near_300_K_at_a_fixed_lattice_with_r²SCAN's_phonons_in_meV/K": -1.255, "zero-point_shift_of_the_gap_at_a_fixed_lattice_with_r²SCAN's_phonons_in_meV": -679, "shift_of_the_gap_at_300_K_at_a_fixed_lattice_with_r²SCAN's_phonons_in_meV": -898, "band_gap_at_300_K_with_r²SCAN's_phonons_in_eV": 4.07, "Fröhlich_coupling_α_of_the_more_strongly_coupled_carrier_with_r²SCAN's_phonons": 6.0}, "notes_on_the_results": {"notes": ["The gap with temperature, by the non-adiabatic theory of Allen, Heine and Cardona in VASP, with r²SCAN's electrons and harmonic phonons in the ground state's own cell. Relaxed again in this calculation, the atoms move by up to 0.01 Å. Between the ground state's band edges this calculation has a gap of 4.85 eV.", "At a fixed lattice, zero-point motion moves the valence edge (at Γ) by +300 meV and the conduction edge (at Γ) by −379, and so the gap by −679. At 300 K these are +412, −486 and −898 meV.", "For comparison, the long-range field of polar phonons alone would bind a hole by 282 meV (α = 5.8, with ⟨√m⟩² = 3.3 electron masses), and an electron by 287 meV (α = 6, with ⟨√m⟩² = 3.4 electron masses). That is Fröhlich's αħω, with ε∞ = 3.3, ε₀ = 8.7 and a mean polar phonon of 48 meV. The Born charges and ε∞ are by perturbation theory in our DFT code, with r²SCAN.", "The phonons' mean energy is 44 meV. The atoms' root mean square displacements along one axis at 0 and 300 K are, in pm: O 6.1 and 10.2; Sr 4.0 and 8.4; W 3.1 and 7.9.", "The thermal expansion is by the quasi-harmonic approximation to first order, in the learned potential PET-OMAD, on a structure that the potential relaxed and DFT didn't. Put on the ground state's own cell, it changes the volume by +0.69% at 0 K and +1.43% at 300 K, by which temperature it has changed a by +0.43% and c by +0.56%. In r²SCAN that moves the gap by +1 and +3 meV, with a slope of +0.008 meV/K near 300 K. A second learned potential, PET-MAD, gives its own expansion, likewise of a structure that it relaxed, by which the gap in r²SCAN moves by 0 and +1 meV, with a slope of +0.004 meV/K. Such potentials' expansions are typically 10 to 20% off measurement, and they often err on which axis expands more.", "In all, the gap lies −678 meV from the static crystal's at 0 K, and −896 meV at 300 K. Near 300 K it changes by −1.247 meV/K: −1.255 by vibrations and +0.008 by expansion. With r²SCAN's static gap of 4.97 eV, that leaves 4.07 eV at 300 K.", "The phonons were calculated in one supercell, of 96 atoms and with one wave vector for its electrons, and interpolated to a mesh of 14×14×14, with a correction for longer polar waves. Halving that mesh moves the shifts at 0 and 300 K by 8 and 17 meV, and the slope by 0.07 meV/K. A hole couples so strongly that it may well trap itself, which this theory leaves out. An electron couples so strongly that it may well trap itself, which this theory leaves out. The sum's broadening, of 20 meV, makes the polar phonons' part of the slope a tenth or two too steep. Spin–orbit coupling is left out, which with W can change an edge and its shift."], "on_the_method": {"caveats": ["A hole couples so strongly that it may well trap itself, which this theory leaves out. An electron couples so strongly that it may well trap itself, which this theory leaves out.", "A second learned potential, PET-MAD, gives its own expansion, likewise of a structure that it relaxed, by which the gap in r²SCAN moves by 0 and +1 meV, with a slope of +0.004 meV/K. Such potentials' expansions are typically 10 to 20% off measurement, and they often err on which axis expands more."]}}, "run_times": {"this_calculation": ["Our DFT code, r²SCAN single point, 8 runs (12 atoms): from 6 s to 19 s (both of those: 200 k-points) on 4 vCPUs, summing to 81 s.", "Our DFT code, r²SCAN DFPT permittivity and Born charges with their ground state (12 atoms, 75 k-points, further k-points of its own for the field's response): 22 s on 16 vCPUs (Intel Xeon).", "The learned potential PET-OMAD, relaxation, and quasi-harmonic phonons in supercells (12-atom unit cell): 73 s on 4 vCPUs (AMD EPYC).", "Our DFT code, r²SCAN single point with band energies, 10 runs (12 atoms, 75 k-points): from 5 s to 13 s (both of those: bands at 24 k-points) on 4 vCPUs, summing to 64 s.", "The learned potential PET-MAD, relaxation, and quasi-harmonic phonons in supercells (12-atom unit cell): 89 s on 4 vCPUs (AMD EPYC)."]}}